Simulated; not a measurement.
{"subject": "A step of wet etching: the Si–O bond of Si(OSiH₃)₂(OH)–OSiH₃, attacked in water by H₃PO₄, with 3 further water molecules", "context": "The cluster is a free molecule that stands for one site of SiO₂, with no lattice to hold it. The etchant is met in hot phosphoric acid. Clusters and etchants are crossed systematically, so this needn't be a workable etch, and one step's rate isn't a film's etch rate.", "cluster_smiles": "O[Si:1](O[SiH3])(O[SiH3])[O:2][SiH3]", "etchant_smiles": "[OH:3]P(O)(O)=O", "numbered_atoms": "1 is the centre, 2 leaves it, and 3 or an atom like it attacks. Protons on N, O, S and halogens are free to move, so the names are of the starting forms.", "total_charge": 0, "method": {"search": "A learned potential (OrbMol-v2), with a correction for the solvent that we fitted to DFT, searched at random for the complexes, intermediates and saddles, with protons passing directly or by way of the other molecules. It kept only paths on which the named etchant breaks the named bond, though a water may bind the centre too, and which leave the cluster's other bonds whole. So an attack by another of the molecules, on another bond or on a capping group may be faster. Most of that search ran on a quicker network that we taught to copy the potential, which then refined the lowest. All structures are closed shells, so no path by way of radicals, or of the solid's own electrons and holes, was searched.", "structures_and_vibrations": "B3LYP-D4 in PySCF, in a C-PCM continuum of water with SMD's radii (but at least 2 Å for metals), then converged the lowest candidates, followed each saddle downhill to both its ends by relaxations in short steps, and gave the vibrations, by differences of its forces. Its basis is def2-SVP on H to F, and def2-TZVP on heavier atoms without the main groups' f functions, with diffuse functions on N, chalcogens and halogens. Every structure, vibration and energy here is from DFT or beyond. ", "energies": "Final energies are single points by PySCF, in the def2-TZVPD basis with density fitting, in SMD's continuum of water at 25 °C, with SMD18's radii for Br and I and at least 2 Å for each metal. Elements past Kr have def2's scalar-relativistic core potentials, and there is no other relativity, no spin–orbit coupling and no counterpoise correction. The second continuum is C-PCM, with 1.2 times the van der Waals radii (1.32 Å for H, and at least 2.4 Å for metals) and no surface tensions. The values in a vacuum are on the same structures. There most ions with two or more negative charges don't bind their last electrons, which only the basis holds in. CCSD(T) is a composite estimate of its basis limit in a vacuum, with ωB97M-V's solvation energy added: Hartree–Fock in quadruple zeta, MP2's correlation extrapolated from triple and quadruple zeta (both by PySCF), and Psi4's DLPNO-CCSD(T) less its local MP2 in triple zeta, with its normal cut-offs, but for a tight one on pairs and looser ones on triples. The bases are jun-cc-pV(n+d)Z for H, B to F and Al to Cl, cc-pwCVnZ for the d block, and aug-cc-pwCVnZ less its highest diffuse shell for the heavier p block, with core potentials from Cu on. The d block's outer cores and the heavier p block's d shells are correlated, and other cores are frozen. On 14 small reactions of ours, the local approximation was 0.014 eV (0.6% of their mean size) from canonical CCSD(T) on average, and at most 0.04 eV (3%), and bound every complex a little too weakly.", "charges_and_bond_orders": "Charges, Wiberg's bond orders (both in intrinsic atomic orbitals) and frontier levels are ωB97M-V's in SMD. Atoms are numbered by their lines in that point's own structure, and angles are in degrees.", "free_energies": "A free energy adds to each method's energy the zero-point and thermal terms of a rigid rotor and harmonic oscillator, with Grimme's free-rotor entropy for soft modes, at 1 mol/L. Each state is the lowest arrangement that was found for it, with no symmetry number or entropy of conformers, so values are for one bond. Changes of conformer and of hydrogen bonds, the moves of protons away from an intermediate's centre or within the reactants' and products' complexes, and a metal's uptake of water are all taken to be fast.", "barriers_and_rates": "The barrier is the largest rise in free energy along the path, from the separate reactants, their complex, or any intermediate that is reached before that rise's top. B3LYP-D4, with estimated thermal terms, judges which minima off the path are so reached. But where such a minimum seemed deep enough to raise the barrier, and its way in lay within about 30 kJ/mol of that top, ωB97M-V at 25 °C settles it for all methods. Every method's barrier is along the path that is lowest by ωB97M-V, which needn't be its own lowest. Rates are Eyring's, with no tunnelling or recrossing. The continuum is that of pure water at 25 °C at every temperature, which is a rough stand-in for a hot or concentrated bath, and its own entropy is counted in the energy. Bringing molecules together costs a gas's entropy here, so a barrier from the separate reactants probably grows too fast with temperature, by roughly 15 kJ/mol in 100 K, and these rates give no reliable activation energy."}, "known_errors": "These calculations missed their check against measurements, in every method. On 31 measured rates of molecules in water, ωB97M-V's barriers are 13 kJ/mol (17%) off on average, which is over a hundredfold in rate. It orders 49 of 53 clearly different pairs of molecules' rates rightly, but its differences are about as far off as the measured ones are large. Against 19 etch rates of Si, Ge and their compounds, each taken as one site's barrier, it's 27 kJ/mol (30%) off, and orders only 16 of 21 clear pairs rightly, so it doesn't predict selectivities. Its 22 activation energies are 30 kJ/mol (51%) too low on average. No molecule tested an oxidation, fluoride's attack on Si, or any bond of Si or Ge but Si–O, and nothing tested HfO₂, ZrO₂, a low-k film or any III–V compound but AlN. For Si–O bonds, ωB97M-V's barriers are 13 kJ/mol (19%) too high on average for four methylsiloxanes with H₃O⁺ and OH⁻, but 30 (30%) too low against six etch rates of silica. In our own tests, three new searches in place of the one, with an earlier and less thorough way of following them up, moved 102 barriers by 4 kJ/mol (6%) on average, 13 of them by over 10, and by at most 26. Converging and vibrating the structures again in a triple-zeta basis on every atom moved 21 smaller cases' barriers by 1.2 kJ/mol (1.4%) on average, and by at most 4. The forces leave out the grid's response. Adding it, on a finer grid, moved 34 structures' free energies by 0.3 kJ/mol on average (0.4% of a typical barrier), and by at most 3.", "separate_reactants": {"about": "The zero of every level is the cluster alone at 1 mol/L, and the etchant together with its waters at 1 mol/L, each in the continuum.", "cluster": {"centre": "Si2", "centre's_charge": 1.96, "centre's_neighbours": [{"atoms": "Si2–O7", "group": "O(Si), which leaves", "length_ang": 1.622, "bond_order": 0.72, "charge": -1.02, "hydrogen_bonds_accepted": 0}, {"atoms": "Si2–O1", "group": "OH", "length_ang": 1.63, "bond_order": 0.76, "charge": -0.91, "hydrogen_bonds_accepted": 0, "angle_from_the_leaving_atom": 111}, {"atoms": "Si2–O3", "group": "O(Si)", "length_ang": 1.622, "bond_order": 0.72, "charge": -1.02, "hydrogen_bonds_accepted": 0, "angle_from_the_leaving_atom": 109}, {"atoms": "Si2–O5", "group": "O(Si)", "length_ang": 1.616, "bond_order": 0.73, "charge": -1.02, "hydrogen_bonds_accepted": 0, "angle_from_the_leaving_atom": 110}], "highest_filled_eV": -11.045, "lowest_empty_eV": 0.694}, "etchant_with_its_waters": {"molecules": "H₃PO₄ + 3 H₂O", "highest_filled_eV": -11.023, "imaginary_modes_counted_as_real_per_cm": ["14i"]}}, "mechanism": "associative: the centre takes a new group, and the bond breaks afterwards", "lowest_path_found": [{"point": "the reactants' complex", "molecules": "Si₄H₁₀O₄ + H₃PO₄ + 3 H₂O", "free_energy_at_25_C_kJ_per_mol": {"ωB97M-V": 24.5, "PBE0-D3(BJ)": 18.8, "r²SCAN-D4": 17.4, "LC-ωPBE-D3(BJ)": 24.0, "ωB97M-V in C-PCM": 25.7}, "energy_without_thermal_terms_by_ωB97M-V_kJ_per_mol": -50.8, "centre": "Si2", "centre's_charge": 1.94, "centre's_neighbours": [{"atoms": "Si2–O7", "group": "O(Si), which leaves", "length_ang": 1.639, "bond_order": 0.7, "charge": -1.01, "hydrogen_bonds_accepted": 1}, {"atoms": "Si2–O1", "group": "OH", "length_ang": 1.629, "bond_order": 0.75, "charge": -0.89, "hydrogen_bonds_accepted": 1, "angle_from_the_leaving_atom": 106}, {"atoms": "Si2–O3", "group": "O(Si)", "length_ang": 1.618, "bond_order": 0.74, "charge": -1.01, "hydrogen_bonds_accepted": 0, "angle_from_the_leaving_atom": 108}, {"atoms": "Si2–O5", "group": "O(Si)", "length_ang": 1.608, "bond_order": 0.75, "charge": -1.01, "hydrogen_bonds_accepted": 0, "angle_from_the_leaving_atom": 109}]}, {"point": "saddle 1", "what": "Between the two ends of its descents, Si2–O13 forms, H17 moves from O16 to O15 and H33 moves from O15 to O7.", "unstable_mode_per_cm": "525i", "that_mode_mostly_changes": ["O7–H33", "O15–H33"], "free_energy_at_25_C_kJ_per_mol": {"ωB97M-V": 71.1, "r²SCAN-D4": 64.6, "LC-ωPBE-D3(BJ)": 66.8, "ωB97M-V in C-PCM": 74.9}, "energy_without_thermal_terms_by_ωB97M-V_kJ_per_mol": 1.7, "note": "By ωB97M-V, with the thermal terms, it lies under a neighbouring minimum, and so is no barrier from that side.", "centre": "Si2", "centre's_charge": 1.87, "centre's_neighbours": [{"atoms": "Si2–O7", "group": "O(Si), which leaves", "length_ang": 1.813, "bond_order": 0.46, "charge": -0.91, "hydrogen_bonds_accepted": 1}, {"atoms": "Si2–O1", "group": "OH", "length_ang": 1.65, "bond_order": 0.76, "charge": -0.91, "hydrogen_bonds_accepted": 0, "angle_from_the_leaving_atom": 89}, {"atoms": "Si2–O3", "group": "O(Si)", "length_ang": 1.648, "bond_order": 0.69, "charge": -1.02, "hydrogen_bonds_accepted": 0, "angle_from_the_leaving_atom": 91}, {"atoms": "Si2–O5", "group": "O(Si)", "length_ang": 1.651, "bond_order": 0.67, "charge": -1.01, "hydrogen_bonds_accepted": 0, "angle_from_the_leaving_atom": 89}, {"atoms": "Si2–O13", "group": "O(P)", "length_ang": 1.885, "bond_order": 0.43, "charge": -0.96, "hydrogen_bonds_accepted": 0, "angle_from_the_leaving_atom": 177}], "other_changing_bonds": [{"atoms": "O7–H33", "length_ang": 1.22, "bond_order": 0.4}, {"atoms": "O15–H17", "length_ang": 1.023, "bond_order": 0.66}, {"atoms": "O15–H33", "length_ang": 1.194, "bond_order": 0.43}, {"atoms": "O16–H17", "length_ang": 1.56, "bond_order": 0.18}]}, {"point": "intermediate 1", "what": "an adduct", "molecules": "Si₄H₁₃PO₈ + 3 H₂O", "free_energy_at_25_C_kJ_per_mol": {"ωB97M-V": 73.2, "PBE0-D3(BJ)": 74.2, "r²SCAN-D4": 72.6, "LC-ωPBE-D3(BJ)": 70.8, "ωB97M-V in C-PCM": 73.9}, "energy_without_thermal_terms_by_ωB97M-V_kJ_per_mol": -6.5, "centre": "Si2", "centre's_charge": 1.88, "centre's_neighbours": [{"atoms": "Si2–O7", "group": "OH(Si), which leaves", "length_ang": 1.994, "bond_order": 0.33, "charge": -0.84, "hydrogen_bonds_accepted": 0}, {"atoms": "Si2–O1", "group": "OH", "length_ang": 1.644, "bond_order": 0.75, "charge": -0.87, "hydrogen_bonds_accepted": 1, "angle_from_the_leaving_atom": 89}, {"atoms": "Si2–O3", "group": "O(Si)", "length_ang": 1.642, "bond_order": 0.69, "charge": -1.0, "hydrogen_bonds_accepted": 0, "angle_from_the_leaving_atom": 82}, {"atoms": "Si2–O5", "group": "O(Si)", "length_ang": 1.652, "bond_order": 0.68, "charge": -1.0, "hydrogen_bonds_accepted": 1, "angle_from_the_leaving_atom": 87}, {"atoms": "Si2–O13", "group": "O(P)", "length_ang": 1.748, "bond_order": 0.54, "charge": -0.97, "hydrogen_bonds_accepted": 0, "angle_from_the_leaving_atom": 176}]}, {"point": "saddle 2", "what": "Between the two ends of its descents, Si2–O7 breaks.", "unstable_mode_per_cm": "80i", "that_mode_mostly_changes": ["Si2–O7"], "free_energy_at_25_C_kJ_per_mol": {"ωB97M-V": 74.6, "PBE0-D3(BJ)": 75.9, "r²SCAN-D4": 74.3, "LC-ωPBE-D3(BJ)": 75.0, "ωB97M-V in C-PCM": 75.4}, "energy_without_thermal_terms_by_ωB97M-V_kJ_per_mol": -6.9, "centre": "Si2", "centre's_charge": 1.89, "centre's_neighbours": [{"atoms": "Si2–O7", "group": "OH(Si), which leaves", "length_ang": 2.202, "bond_order": 0.23, "charge": -0.86, "hydrogen_bonds_accepted": 0}, {"atoms": "Si2–O1", "group": "OH", "length_ang": 1.655, "bond_order": 0.72, "charge": -0.85, "hydrogen_bonds_accepted": 2, "angle_from_the_leaving_atom": 83}, {"atoms": "Si2–O3", "group": "O(Si)", "length_ang": 1.623, "bond_order": 0.72, "charge": -1.0, "hydrogen_bonds_accepted": 0, "angle_from_the_leaving_atom": 81}, {"atoms": "Si2–O5", "group": "O(Si)", "length_ang": 1.631, "bond_order": 0.72, "charge": -1.0, "hydrogen_bonds_accepted": 1, "angle_from_the_leaving_atom": 84}, {"atoms": "Si2–O13", "group": "O(P)", "length_ang": 1.707, "bond_order": 0.59, "charge": -0.97, "hydrogen_bonds_accepted": 0, "angle_from_the_leaving_atom": 178}]}, {"point": "the products' complex", "molecules": "Si₃H₉PO₇ + SiH₄O + 3 H₂O", "free_energy_at_25_C_kJ_per_mol": {"ωB97M-V": 32.6, "PBE0-D3(BJ)": 26.6, "r²SCAN-D4": 26.4, "LC-ωPBE-D3(BJ)": 31.7, "ωB97M-V in C-PCM": 33.4}, "energy_without_thermal_terms_by_ωB97M-V_kJ_per_mol": -40.7, "centre": "Si2", "centre's_charge": 1.95, "centre's_neighbours": [{"atoms": "Si2–O7", "group": "OH(Si), which leaves", "length_ang": 3.48, "bond_order": 0, "charge": -0.9, "hydrogen_bonds_accepted": 1}, {"atoms": "Si2–O1", "group": "OH", "length_ang": 1.614, "bond_order": 0.8, "charge": -0.92, "hydrogen_bonds_accepted": 0}, {"atoms": "Si2–O3", "group": "O(Si)", "length_ang": 1.609, "bond_order": 0.75, "charge": -1.01, "hydrogen_bonds_accepted": 0}, {"atoms": "Si2–O5", "group": "O(Si)", "length_ang": 1.625, "bond_order": 0.72, "charge": -1.01, "hydrogen_bonds_accepted": 1}, {"atoms": "Si2–O13", "group": "O(P)", "length_ang": 1.646, "bond_order": 0.66, "charge": -0.97, "hydrogen_bonds_accepted": 0}]}], "barrier": {"at_25_C_kJ_per_mol": {"ωB97M-V": 74.6, "PBE0-D3(BJ)": 75.9, "r²SCAN-D4": 74.3, "LC-ωPBE-D3(BJ)": 75.0, "ωB97M-V in C-PCM": 75.4}, "range_over_the_methods_kJ_per_mol": 1.6, "that_range_as_percent_of_ωB97M-V's_barrier": 2, "by_ωB97M-V_it_runs": "from the separate reactants to saddle 2", "its_parts_by_ωB97M-V_kJ_per_mol": {"energy_in_a_vacuum": -28.7, "the_continuum": 21.8, "zero_point_energy": 14.6, "thermal_enthalpy": -5.7, "minus_T_times_entropy": 72.6}, "the_same_rise_by_the_structures'_B3LYP-D4_kJ_per_mol": 70.7}, "rates": [{"celsius": 25, "barrier_by_ωB97M-V_kJ_per_mol": 74.6, "log10_of_the_rate_per_second_with_1_mol_per_L_of_etchant": {"ωB97M-V": -0.3, "PBE0-D3(BJ)": -0.5, "r²SCAN-D4": -0.2, "LC-ωPBE-D3(BJ)": -0.3, "ωB97M-V in C-PCM": -0.4}, "log10_of_the_dilute_rate_constant_from_the_separate_reactants_by_ωB97M-V_L_per_mol_s": -0.3}, {"celsius": 80, "barrier_by_ωB97M-V_kJ_per_mol": 87.2, "log10_of_the_rate_per_second_with_1_mol_per_L_of_etchant": {"ωB97M-V": 0.0, "PBE0-D3(BJ)": -0.2, "r²SCAN-D4": 0.0, "LC-ωPBE-D3(BJ)": -0.1, "ωB97M-V in C-PCM": -0.2}}, {"celsius": 160, "barrier_by_ωB97M-V_kJ_per_mol": 105.4, "log10_of_the_rate_per_second_with_1_mol_per_L_of_etchant": {"ωB97M-V": 0.2, "PBE0-D3(BJ)": 0.1, "r²SCAN-D4": 0.3, "LC-ωPBE-D3(BJ)": 0.2, "ωB97M-V in C-PCM": 0.1}}], "another_path": {"mechanism": "associative: the centre takes a new group, and the bond breaks afterwards", "points": ["the reactants' complex", {"point": "saddle 3", "what": "Between the two ends of its descents, Si2–O11 forms and H28 moves from O13 to O16.", "unstable_mode_per_cm": "94i", "that_mode_mostly_changes": ["Si2–O11"], "free_energy_at_25_C_kJ_per_mol": {"ωB97M-V": 65.1, "PBE0-D3(BJ)": 62.5, "r²SCAN-D4": 56.5, "LC-ωPBE-D3(BJ)": 63.2}, "energy_without_thermal_terms_by_ωB97M-V_kJ_per_mol": -12.7, "centre": "Si2", "centre's_charge": 1.88, "centre's_neighbours": [{"atoms": "Si2–O7", "group": "O(Si), which leaves", "length_ang": 1.629, "bond_order": 0.73, "charge": -1.0, "hydrogen_bonds_accepted": 0}, {"atoms": "Si2–O1", "group": "OH", "length_ang": 1.661, "bond_order": 0.71, "charge": -0.86, "hydrogen_bonds_accepted": 1, "angle_from_the_leaving_atom": 121}, {"atoms": "Si2–O3", "group": "O(Si)", "length_ang": 1.658, "bond_order": 0.67, "charge": -1.0, "hydrogen_bonds_accepted": 1, "angle_from_the_leaving_atom": 117}, {"atoms": "Si2–O5", "group": "O(Si)", "length_ang": 1.68, "bond_order": 0.64, "charge": -1.02, "hydrogen_bonds_accepted": 0, "angle_from_the_leaving_atom": 99}, {"atoms": "Si2–O11", "group": "O(P)", "length_ang": 2.216, "bond_order": 0.24, "charge": -0.98, "hydrogen_bonds_accepted": 1, "angle_from_the_leaving_atom": 82}], "other_changing_bonds": [{"atoms": "O13–H28", "length_ang": 1.392, "bond_order": 0.27}, {"atoms": "O16–H28", "length_ang": 1.079, "bond_order": 0.56}], "other_imaginary_modes_counted_as_real_per_cm": ["11i"]}, {"point": "intermediate 2", "what": "an adduct", "molecules": "Si₄H₁₂PO₈⁻ + H₃O⁺ + 2 H₂O", "free_energy_at_25_C_kJ_per_mol": {"ωB97M-V": 55.7, "PBE0-D3(BJ)": 55.0, "r²SCAN-D4": 50.4, "LC-ωPBE-D3(BJ)": 54.4}, "energy_without_thermal_terms_by_ωB97M-V_kJ_per_mol": -30.7, "centre": "Si2", "centre's_charge": 1.86, "centre's_neighbours": [{"atoms": "Si2–O7", "group": "O(Si), which leaves", "length_ang": 1.731, "bond_order": 0.57, "charge": -1.03, "hydrogen_bonds_accepted": 0}, {"atoms": "Si2–O1", "group": "OH", "length_ang": 1.694, "bond_order": 0.66, "charge": -0.84, "hydrogen_bonds_accepted": 1, "angle_from_the_leaving_atom": 92}, {"atoms": "Si2–O3", "group": "O(Si)", "length_ang": 1.682, "bond_order": 0.65, "charge": -1.01, "hydrogen_bonds_accepted": 1, "angle_from_the_leaving_atom": 92}, {"atoms": "Si2–O5", "group": "O(Si)", "length_ang": 1.662, "bond_order": 0.67, "charge": -1.01, "hydrogen_bonds_accepted": 0, "angle_from_the_leaving_atom": 94}, {"atoms": "Si2–O13", "group": "O(P)", "length_ang": 1.83, "bond_order": 0.45, "charge": -0.97, "hydrogen_bonds_accepted": 0, "angle_from_the_leaving_atom": 177}]}, {"point": "saddle 4", "what": "Between the two ends of its descents, H30 moves from O14 to O7.", "unstable_mode_per_cm": "425i", "that_mode_mostly_changes": ["O7–H30", "O14–H30"], "free_energy_at_25_C_kJ_per_mol": {"PBE0-D3(BJ)": 78.7, "r²SCAN-D4": 74.5, "LC-ωPBE-D3(BJ)": 78.2, "ωB97M-V in C-PCM": 92.2}, "energy_without_thermal_terms_by_ωB97M-V_kJ_per_mol": 1.0, "centre": "Si2", "centre's_charge": 1.86, "centre's_neighbours": [{"atoms": "Si2–O7", "group": "O(Si), which leaves", "length_ang": 1.851, "bond_order": 0.45, "charge": -0.92, "hydrogen_bonds_accepted": 1}, {"atoms": "Si2–O1", "group": "OH", "length_ang": 1.682, "bond_order": 0.68, "charge": -0.85, "hydrogen_bonds_accepted": 2, "angle_from_the_leaving_atom": 89}, {"atoms": "Si2–O3", "group": "O(Si)", "length_ang": 1.646, "bond_order": 0.69, "charge": -1.0, "hydrogen_bonds_accepted": 0, "angle_from_the_leaving_atom": 88}, {"atoms": "Si2–O5", "group": "O(Si)", "length_ang": 1.663, "bond_order": 0.67, "charge": -1.0, "hydrogen_bonds_accepted": 1, "angle_from_the_leaving_atom": 90}, {"atoms": "Si2–O13", "group": "O(P)", "length_ang": 1.782, "bond_order": 0.51, "charge": -0.97, "hydrogen_bonds_accepted": 0, "angle_from_the_leaving_atom": 178}], "other_changing_bonds": [{"atoms": "O7–H30", "length_ang": 1.273, "bond_order": 0.36}, {"atoms": "O14–H30", "length_ang": 1.158, "bond_order": 0.47}]}, "intermediate 1", "saddle 2", "the products' complex"], "barrier_at_25_C_kJ_per_mol": {"PBE0-D3(BJ)": 78.7, "r²SCAN-D4": 74.5, "LC-ωPBE-D3(BJ)": 78.2, "ωB97M-V in C-PCM": 92.2}}, "a_third_path": {"mechanism": "associative: the centre takes a new group, and the bond breaks afterwards", "points": ["the reactants' complex", "saddle 3", "intermediate 2", {"point": "saddle 5", "what": "Between the two ends of its descents, H17 moves from O14 to O1, H31 moves from O15 to O14 and H32 moves from O16 to O15.", "unstable_mode_per_cm": "461i", "that_mode_mostly_changes": ["O14–H17", "O1–H17"], "free_energy_at_25_C_kJ_per_mol": {"ωB97M-V": 70.4, "PBE0-D3(BJ)": 65.5, "r²SCAN-D4": 61.4, "LC-ωPBE-D3(BJ)": 65.8, "ωB97M-V in C-PCM": 72.4}, "energy_without_thermal_terms_by_ωB97M-V_kJ_per_mol": -6.1, "centre": "Si2", "centre's_charge": 1.88, "centre's_neighbours": [{"atoms": "Si2–O7", "group": "O(Si), which leaves", "length_ang": 1.718, "bond_order": 0.59, "charge": -1.03, "hydrogen_bonds_accepted": 0}, {"atoms": "Si2–O1", "group": "OH₂", "length_ang": 1.731, "bond_order": 0.57, "charge": -0.74, "hydrogen_bonds_accepted": 0, "angle_from_the_leaving_atom": 89}, {"atoms": "Si2–O3", "group": "O(Si)", "length_ang": 1.654, "bond_order": 0.69, "charge": -1.01, "hydrogen_bonds_accepted": 0, "angle_from_the_leaving_atom": 94}, {"atoms": "Si2–O5", "group": "O(Si)", "length_ang": 1.676, "bond_order": 0.66, "charge": -1.0, "hydrogen_bonds_accepted": 1, "angle_from_the_leaving_atom": 93}, {"atoms": "Si2–O13", "group": "O(P)", "length_ang": 1.816, "bond_order": 0.47, "charge": -0.97, "hydrogen_bonds_accepted": 0, "angle_from_the_leaving_atom": 174}], "other_changing_bonds": [{"atoms": "O1–H17", "length_ang": 1.175, "bond_order": 0.44}, {"atoms": "O14–H17", "length_ang": 1.235, "bond_order": 0.39}, {"atoms": "O14–H31", "length_ang": 1.032, "bond_order": 0.64}, {"atoms": "O15–H31", "length_ang": 1.519, "bond_order": 0.2}]}, {"point": "intermediate 3", "what": "an adduct", "molecules": "Si₄H₁₃PO₈ + 3 H₂O", "free_energy_at_25_C_kJ_per_mol": {"ωB97M-V": 53.8, "PBE0-D3(BJ)": 55.5, "r²SCAN-D4": 53.9, "LC-ωPBE-D3(BJ)": 51.4, "ωB97M-V in C-PCM": 54.9}, "energy_without_thermal_terms_by_ωB97M-V_kJ_per_mol": -18.7, "centre": "Si2", "centre's_charge": 1.88, "centre's_neighbours": [{"atoms": "Si2–O7", "group": "O(Si), which leaves", "length_ang": 1.652, "bond_order": 0.69, "charge": -1.01, "hydrogen_bonds_accepted": 1}, {"atoms": "Si2–O1", "group": "OH₂", "length_ang": 1.961, "bond_order": 0.36, "charge": -0.69, "hydrogen_bonds_accepted": 0, "angle_from_the_leaving_atom": 86}, {"atoms": "Si2–O3", "group": "O(Si)", "length_ang": 1.639, "bond_order": 0.72, "charge": -1.01, "hydrogen_bonds_accepted": 0, "angle_from_the_leaving_atom": 118}, {"atoms": "Si2–O5", "group": "O(Si)", "length_ang": 1.637, "bond_order": 0.72, "charge": -1.01, "hydrogen_bonds_accepted": 0, "angle_from_the_leaving_atom": 121}, {"atoms": "Si2–O13", "group": "O(P)", "length_ang": 1.773, "bond_order": 0.51, "charge": -0.97, "hydrogen_bonds_accepted": 0, "angle_from_the_leaving_atom": 94}], "imaginary_modes_counted_as_real_per_cm": ["10i"]}, {"point": "saddle 6", "what": "Between the two ends of its descents, H28 moves from O14 to O7 and H31 moves from O11 to O14.", "unstable_mode_per_cm": "296i", "that_mode_mostly_changes": ["O14–H28", "O7–H28"], "free_energy_at_25_C_kJ_per_mol": {"ωB97M-V": 91.2, "PBE0-D3(BJ)": 84.9, "r²SCAN-D4": 80.3, "LC-ωPBE-D3(BJ)": 84.8, "ωB97M-V in C-PCM": 96.2}, "energy_without_thermal_terms_by_ωB97M-V_kJ_per_mol": 11.3, "note": "By ωB97M-V, with the thermal terms, it lies under a neighbouring minimum, and so is no barrier from that side.", "centre": "Si2", "centre's_charge": 1.89, "centre's_neighbours": [{"atoms": "Si2–O7", "group": "OH(Si), which leaves", "length_ang": 1.852, "bond_order": 0.44, "charge": -0.88, "hydrogen_bonds_accepted": 0}, {"atoms": "Si2–O1", "group": "OH₂", "length_ang": 1.868, "bond_order": 0.44, "charge": -0.71, "hydrogen_bonds_accepted": 0, "angle_from_the_leaving_atom": 178}, {"atoms": "Si2–O3", "group": "O(Si)", "length_ang": 1.632, "bond_order": 0.72, "charge": -1.01, "hydrogen_bonds_accepted": 0, "angle_from_the_leaving_atom": 93}, {"atoms": "Si2–O5", "group": "O(Si)", "length_ang": 1.635, "bond_order": 0.71, "charge": -1.0, "hydrogen_bonds_accepted": 0, "angle_from_the_leaving_atom": 88}, {"atoms": "Si2–O13", "group": "O(P)", "length_ang": 1.651, "bond_order": 0.67, "charge": -0.98, "hydrogen_bonds_accepted": 0, "angle_from_the_leaving_atom": 89}], "other_changing_bonds": [{"atoms": "O7–H28", "length_ang": 1.142, "bond_order": 0.48}, {"atoms": "O11–H31", "length_ang": 1.619, "bond_order": 0.15}, {"atoms": "O14–H28", "length_ang": 1.289, "bond_order": 0.35}]}, {"point": "intermediate 4", "what": "an adduct", "molecules": "Si₄H₁₃PO₈ + 3 H₂O", "free_energy_at_25_C_kJ_per_mol": {"ωB97M-V": 92.5, "PBE0-D3(BJ)": 87.5, "r²SCAN-D4": 84.1, "LC-ωPBE-D3(BJ)": 86.8, "ωB97M-V in C-PCM": 97.5}, "energy_without_thermal_terms_by_ωB97M-V_kJ_per_mol": 9.5, "centre": "Si2", "centre's_charge": 1.89, "centre's_neighbours": [{"atoms": "Si2–O7", "group": "OH(Si), which leaves", "length_ang": 1.891, "bond_order": 0.4, "charge": -0.85, "hydrogen_bonds_accepted": 0}, {"atoms": "Si2–O1", "group": "OH₂", "length_ang": 1.845, "bond_order": 0.45, "charge": -0.71, "hydrogen_bonds_accepted": 0, "angle_from_the_leaving_atom": 178}, {"atoms": "Si2–O3", "group": "O(Si)", "length_ang": 1.628, "bond_order": 0.73, "charge": -1.01, "hydrogen_bonds_accepted": 0, "angle_from_the_leaving_atom": 92}, {"atoms": "Si2–O5", "group": "O(Si)", "length_ang": 1.632, "bond_order": 0.72, "charge": -1.0, "hydrogen_bonds_accepted": 0, "angle_from_the_leaving_atom": 87}, {"atoms": "Si2–O13", "group": "O(P)", "length_ang": 1.647, "bond_order": 0.68, "charge": -0.98, "hydrogen_bonds_accepted": 0, "angle_from_the_leaving_atom": 88}]}, {"point": "saddle 7", "what": "Between the two ends of its descents, Si2–O7 breaks, H30 moves from O1 to O16 and H32 moves from O16 to O12.", "unstable_mode_per_cm": "554i", "that_mode_mostly_changes": ["O16–H30", "O1–H30"], "free_energy_at_25_C_kJ_per_mol": {"ωB97M-V": 90.3, "PBE0-D3(BJ)": 85.6, "r²SCAN-D4": 79.8, "LC-ωPBE-D3(BJ)": 84.5, "ωB97M-V in C-PCM": 95.8}, "energy_without_thermal_terms_by_ωB97M-V_kJ_per_mol": 15.9, "note": "By ωB97M-V, with the thermal terms, it lies under a neighbouring minimum, and so is no barrier from that side.", "centre": "Si2", "centre's_charge": 1.9, "centre's_neighbours": [{"atoms": "Si2–O7", "group": "OH(Si), which leaves", "length_ang": 1.983, "bond_order": 0.34, "charge": -0.83, "hydrogen_bonds_accepted": 0}, {"atoms": "Si2–O1", "group": "OH₂", "length_ang": 1.792, "bond_order": 0.5, "charge": -0.76, "hydrogen_bonds_accepted": 0, "angle_from_the_leaving_atom": 177}, {"atoms": "Si2–O3", "group": "O(Si)", "length_ang": 1.635, "bond_order": 0.7, "charge": -1.0, "hydrogen_bonds_accepted": 0, "angle_from_the_leaving_atom": 84}, {"atoms": "Si2–O5", "group": "O(Si)", "length_ang": 1.629, "bond_order": 0.74, "charge": -1.01, "hydrogen_bonds_accepted": 0, "angle_from_the_leaving_atom": 89}, {"atoms": "Si2–O13", "group": "O(P)", "length_ang": 1.639, "bond_order": 0.69, "charge": -0.98, "hydrogen_bonds_accepted": 0, "angle_from_the_leaving_atom": 88}], "other_changing_bonds": [{"atoms": "O1–H30", "length_ang": 1.194, "bond_order": 0.43}, {"atoms": "O12–H32", "length_ang": 1.547, "bond_order": 0.18}, {"atoms": "O16–H30", "length_ang": 1.222, "bond_order": 0.41}, {"atoms": "O16–H32", "length_ang": 1.025, "bond_order": 0.66}]}, "the products' complex"], "barrier_at_25_C_kJ_per_mol": {"ωB97M-V": 92.5, "PBE0-D3(BJ)": 87.5, "r²SCAN-D4": 84.1, "LC-ωPBE-D3(BJ)": 86.8, "ωB97M-V in C-PCM": 97.5}}, "net_reaction": {"about": "That bond's reaction with the neutral reagent, between separate molecules in the continuum with no explicit water, each at 1 mol/L but for water, which is pure. Against eight measured equilibria, ωB97M-V's net reactions are 28 kJ/mol (109%) too favourable for the four in which HF replaces a borate's OH, and 6 (47%) off on average for the rest.", "smiles": "O=P(O)(O)O + O[Si](O[SiH3])(O[SiH3])O[SiH3] >> O=P(O)(O)O[Si](O)(O[SiH3])O[SiH3] + O[SiH3]", "free_energy_at_25_C_kJ_per_mol": {"ωB97M-V": 7.9, "PBE0-D3(BJ)": 8.6, "r²SCAN-D4": 9.6, "LC-ωPBE-D3(BJ)": 6.5, "CCSD(T)": 9.9, "ωB97M-V in C-PCM": 12.2}, "energy_without_thermal_terms_by_ωB97M-V_kJ_per_mol": -0.2}, "other_saddles_or_held_points": {"about": "These are the structures' own B3LYP-D4 energies, with no thermal terms, above the reactants' complex. None is on the paths above.", "list": [{"between": ["the products' complex", "intermediate 2"], "is_a_saddle": true, "energy_kJ_per_mol": 75.5, "changing_bonds_ang": ["Si–O 1.87", "O–H 1.28", "O–H 1.15"]}, {"between": ["the products' complex", "intermediate 3"], "is_a_saddle": true, "energy_kJ_per_mol": 75.8, "changing_bonds_ang": ["O–H 1.47", "Si–O 1.88", "O–H 1.27", "O–H 1.53", "O–H 1.15", "O–H 1.03", "O–H 1.05"]}]}, "starts_in_the_search": 9732, "series": ["Si–OSiH₃, with OH or OSiH₃ on the centre, in which what changes is the number of OSiH₃ groups on the centre", "Si(OSiH₃)₂R–OSiH₃, in which what changes is the group R on the centre", "Si(OH)–OSiH₃, with OSiH₃ or NHSiH₃ on the centre, in which what changes is the number of NHSiH₃ groups on the centre", "M(OSiH₃)₂(OH)–OSiH₃, in which what changes is the element M", "Si(OSiH₃)₂(OH)–OSiH₃ with each etchant"], "structures_ang": {"the separate cluster": ["O -2.136 1.673 -0.412", "Si -0.853 0.694 -0.181", "O -0.679 -0.334 -1.424", "Si -0.400 -1.881 -1.924", "O -1.164 -0.119 1.180", "Si -0.639 -0.753 2.608", "O 0.509 1.562 -0.025", "Si 2.131 1.660 -0.311", "H -2.162 2.243 -1.194", "H -0.120 -2.741 -0.749", "H 0.766 -1.879 -2.837", "H -1.598 -2.378 -2.639", "H -0.802 -2.225 2.562", "H 0.788 -0.408 2.813", "H -1.459 -0.191 3.706", "H 2.403 2.894 -1.083", "H 2.575 0.473 -1.080", "H 2.839 1.712 0.989"], "the reactants' complex": ["O 1.223 1.211 -0.464", "Si -0.392 1.420 -0.456", "O -0.775 2.944 -0.840", "Si -1.709 4.003 -1.694", "O -1.135 0.396 -1.449", "Si -1.351 -0.852 -2.499", "O -0.887 1.142 1.081", "Si -1.315 2.052 2.412", "O 2.554 -3.078 1.395", "P 2.237 -1.995 0.309", "O 3.213 -2.018 -0.807", "O 2.200 -0.649 1.136", "O 0.783 -2.230 -0.248", "O -1.070 -1.665 1.511", "O 2.611 0.178 -2.430", "O 0.702 -3.023 3.219", "H 1.707 0.896 -1.293", "H -2.484 3.268 -2.720", "H -2.630 4.689 -0.759", "H -0.818 4.993 -2.341", "H -0.069 -1.189 -3.159", "H -1.880 -2.025 -1.769", "H -2.334 -0.417 -3.519", "H -0.198 2.955 2.772", "H -1.585 1.095 3.505", "H -2.527 2.843 2.101", "H 2.886 -0.647 -1.962", "H 0.032 -2.069 0.406", "H 1.857 0.133 0.610", "H -1.968 -1.984 1.333", "H -1.112 -0.688 1.441", "H -0.020 -2.553 2.742", "H 2.052 -0.125 -3.163", "H 1.866 -3.120 2.147", "H 0.335 -3.891 3.450"], "saddle 1": ["O -0.731 0.928 0.968", "Si 0.588 0.268 0.228", "O 0.475 -0.213 -1.344", "Si 0.283 -1.577 -2.238", "O 2.039 0.110 1.001", "Si 2.840 -1.011 1.903", "O 1.098 1.928 -0.290", "Si 2.563 2.655 0.050", "O -1.406 -3.477 0.566", "P -1.041 -2.197 1.423", "O -0.567 -2.853 2.791", "O -2.260 -1.349 1.554", "O 0.154 -1.475 0.803", "O -3.393 -0.481 -0.843", "O -0.479 2.962 -1.796", "O -2.892 2.119 -1.433", "H -1.425 2.614 -1.623", "H 0.576 -1.219 -3.646", "H 1.214 -2.646 -1.802", "H -1.110 -2.076 -2.151", "H 4.138 -0.399 2.273", "H 2.088 -1.339 3.138", "H 3.089 -2.249 1.127", "H 3.697 1.897 -0.523", "H 2.746 2.852 1.504", "H 2.484 3.980 -0.614", "H -0.678 -4.104 0.408", "H -0.107 -2.250 3.402", "H -1.409 0.300 1.286", "H -3.012 -0.802 0.006", "H -3.022 -1.071 -1.517", "H -0.503 3.924 -1.660", "H 0.304 2.476 -1.037", "H -3.316 2.615 -0.716", "H -3.025 1.161 -1.199"], "intermediate 1": ["O 0.061 0.052 1.418", "Si 0.478 0.116 -0.171", "O 0.902 1.511 -0.928", "Si 2.309 2.312 -1.271", "O 0.139 -1.205 -1.104", "Si -0.655 -1.468 -2.538", "O -1.363 0.763 -0.580", "Si -1.714 2.315 -1.153", "O 3.158 -2.437 1.119", "P 3.062 -0.870 1.272", "O 2.286 -0.575 2.627", "O 4.420 -0.285 1.280", "O 2.131 -0.358 0.140", "O -3.215 -0.643 0.462", "O 0.912 -3.510 0.330", "O -2.281 0.725 2.628", "H -0.813 0.340 1.777", "H 3.041 2.637 -0.026", "H 1.914 3.562 -1.959", "H 3.166 1.500 -2.165", "H -0.050 -2.677 -3.140", "H -0.472 -0.304 -3.434", "H -2.097 -1.700 -2.298", "H -3.194 2.381 -1.135", "H -1.158 3.341 -0.249", "H -1.222 2.476 -2.534", "H 2.289 -2.896 0.872", "H 1.336 -0.330 2.432", "H -4.113 -0.438 0.156", "H -2.145 0.194 -0.230", "H -3.132 -0.234 1.354", "H -2.294 0.446 3.558", "H 0.268 -3.650 1.043", "H 0.556 -2.762 -0.195", "H -2.508 1.669 2.642"], "saddle 2": ["O 0.057 0.248 1.429", "Si 0.497 0.358 -0.163", "O 0.846 1.810 -0.798", "Si 2.187 2.710 -1.168", "O -0.011 -0.798 -1.195", "Si -0.958 -0.894 -2.558", "O -1.552 1.135 -0.382", "Si -1.927 2.705 -0.826", "O 2.899 -2.375 1.091", "P 3.028 -0.813 1.171", "O 2.411 -0.345 2.560", "O 4.437 -0.392 1.054", "O 2.083 -0.228 0.075", "O -3.238 -0.558 0.634", "O 0.638 -3.258 0.219", "O -1.343 -2.211 1.861", "H -0.721 0.747 1.721", "H 2.993 2.015 -2.198", "H 3.002 2.927 0.049", "H 1.696 4.003 -1.691", "H -0.414 -2.012 -3.360", "H -0.874 0.369 -3.324", "H -2.360 -1.183 -2.192", "H -3.402 2.828 -0.736", "H -1.290 3.666 0.099", "H -1.485 2.951 -2.213", "H 1.991 -2.748 0.798", "H 1.454 -0.110 2.477", "H -2.663 -1.208 1.102", "H -2.268 0.526 0.003", "H -3.800 -0.173 1.324", "H -1.542 -2.579 2.736", "H -0.082 -3.069 0.865", "H 0.474 -2.607 -0.489", "H -0.766 -1.439 2.023"], "the products' complex": ["O -2.329 0.440 0.295", "Si -0.850 0.488 0.942", "O 0.140 1.460 0.130", "Si 1.578 2.254 -0.029", "O -0.970 0.954 2.495", "Si -2.046 1.646 3.558", "O -1.989 -0.358 -2.236", "Si -1.562 0.777 -3.373", "O 2.085 -1.012 -0.081", "P 1.090 -1.893 0.744", "O 0.751 -3.197 0.125", "O 1.733 -2.047 2.156", "O -0.216 -1.031 0.948", "O -0.533 -2.613 -2.243", "O 1.654 -1.008 -2.613", "O 1.666 0.132 3.549", "H -2.356 0.134 -0.651", "H 2.450 1.960 1.132", "H 1.291 3.707 -0.078", "H 2.230 1.835 -1.286", "H -1.327 1.814 4.839", "H -2.485 2.958 3.031", "H -3.213 0.751 3.730", "H -1.309 0.122 -4.680", "H -0.352 1.527 -2.961", "H -2.708 1.709 -3.474", "H 1.940 -0.999 -1.098", "H -1.482 -1.216 -2.207", "H -0.836 -3.373 -2.763", "H 0.786 0.518 3.373", "H -0.171 -2.972 -1.397", "H 1.752 -1.197 2.724", "H 2.383 -1.402 -3.115", "H 0.906 -1.649 -2.681", "H 2.297 0.780 3.195"], "saddle 3": ["O 0.356 1.798 -0.490", "Si -0.839 0.655 -0.637", "O -1.675 0.299 0.750", "Si -2.975 1.094 1.423", "O -1.992 1.624 -1.381", "Si -3.019 1.476 -2.653", "O -0.736 -0.526 -1.754", "Si -0.007 -1.978 -2.043", "O -0.594 -1.878 1.960", "P 0.851 -1.298 1.623", "O 0.773 -0.529 0.317", "O 1.239 -0.310 2.792", "O 1.801 -2.469 1.650", "O 1.023 2.196 2.155", "O 3.256 -0.033 -0.668", "O 3.961 -2.162 0.496", "H 0.116 2.638 -0.912", "H -3.174 0.479 2.755", "H -4.191 0.909 0.600", "H -2.671 2.535 1.569", "H -2.274 1.436 -3.936", "H -3.841 0.245 -2.539", "H -3.913 2.658 -2.650", "H -0.605 -2.477 -3.306", "H 1.452 -1.828 -2.238", "H -0.288 -2.955 -0.968", "H -1.268 -1.239 1.629", "H 3.044 -2.333 1.039", "H 1.119 0.678 2.579", "H 0.257 2.631 2.562", "H 0.808 2.140 1.194", "H 3.250 -0.112 -1.635", "H 2.306 -0.098 -0.391", "H 3.782 -1.278 -0.031", "H 4.670 -1.989 1.140"], "intermediate 2": ["O 0.689 0.289 1.409", "Si -0.834 0.046 0.707", "O -1.614 1.278 -0.131", "Si -2.619 2.464 0.441", "O -1.483 -1.483 0.654", "Si -1.389 -2.749 -0.395", "O -1.633 0.449 2.189", "Si -2.670 -0.351 3.164", "O 1.245 -0.448 -3.052", "P 0.463 0.396 -2.108", "O -0.895 0.890 -2.767", "O 1.180 1.763 -1.757", "O 0.105 -0.344 -0.814", "O 2.928 -0.502 0.487", "O 3.717 1.608 -0.883", "O 2.677 -2.154 -1.442", "H 2.009 -0.211 0.857", "H -1.944 3.317 1.446", "H -3.872 1.910 1.005", "H -2.959 3.294 -0.741", "H -1.843 -2.376 -1.756", "H -0.016 -3.306 -0.467", "H -2.294 -3.798 0.137", "H -2.045 -1.555 3.773", "H -3.061 0.572 4.261", "H -3.905 -0.774 2.455", "H 0.655 0.506 2.353", "H -1.502 1.180 -2.047", "H 2.125 1.700 -1.448", "H 2.790 -1.212 -0.256", "H 3.311 0.303 0.024", "H 4.379 1.432 -1.573", "H 4.041 2.385 -0.398", "H 2.170 -1.624 -2.110", "H 2.093 -2.896 -1.215"], "saddle 4": ["O 0.074 0.266 1.500", "Si 0.321 0.455 -0.153", "O 0.840 1.872 -0.811", "Si 2.291 2.581 -1.157", "O -0.051 -0.802 -1.176", "Si -0.945 -0.938 -2.565", "O -1.411 1.094 -0.295", "Si -1.842 2.632 -0.789", "O 2.842 -2.325 0.981", "P 2.971 -0.754 1.064", "O 2.435 -0.314 2.499", "O 4.387 -0.357 0.895", "O 1.986 -0.150 0.037", "O -3.075 -0.446 0.577", "O 0.517 -3.180 0.195", "O -1.506 -2.101 1.895", "H -0.689 0.737 1.868", "H 3.047 1.782 -2.148", "H 3.099 2.753 0.072", "H 1.977 3.910 -1.730", "H -2.370 -1.189 -2.253", "H -0.394 -2.090 -3.314", "H -0.820 0.299 -3.370", "H -3.319 2.673 -0.650", "H -1.246 3.666 0.085", "H -1.482 2.871 -2.202", "H 1.922 -2.687 0.742", "H 1.476 -0.060 2.433", "H -2.579 -1.134 1.129", "H -2.305 0.314 0.164", "H -3.688 0.013 1.177", "H -1.796 -2.456 2.750", "H -0.183 -3.069 0.871", "H 0.340 -2.439 -0.424", "H -0.826 -1.428 2.099"], "saddle 5": ["O 1.303 -0.397 0.956", "Si -0.409 -0.596 0.800", "O -1.438 0.648 1.158", "Si -2.118 1.901 0.328", "O -0.994 -2.014 0.123", "Si -1.355 -3.457 0.872", "O -0.445 -1.233 2.394", "Si -1.215 -0.795 3.771", "O -0.294 0.697 -3.319", "P -0.121 -0.383 -2.315", "O 1.239 -1.185 -2.493", "O -1.230 -1.496 -2.504", "O -0.177 0.108 -0.858", "O 2.919 0.110 -0.758", "O 2.931 2.604 -1.293", "O 0.663 3.161 -2.638", "H 2.110 -0.136 0.143", "H -1.097 2.888 -0.096", "H -3.060 2.558 1.265", "H -2.869 1.422 -0.856", "H -2.440 -3.301 1.866", "H -0.156 -4.050 1.504", "H -1.822 -4.345 -0.219", "H -2.691 -0.780 3.605", "H -0.872 -1.798 4.810", "H -0.777 0.543 4.245", "H 1.684 -0.669 1.807", "H 1.997 -0.775 -2.007", "H -1.346 -1.967 -1.641", "H 3.816 -0.183 -0.523", "H 2.949 1.122 -0.957", "H 2.086 2.835 -1.770", "H 2.929 3.140 -0.484", "H 0.017 3.539 -2.021", "H 0.283 2.284 -2.894"], "intermediate 3": ["O -0.617 0.642 2.868", "Si -0.437 0.261 0.953", "O -1.954 0.852 0.763", "Si -3.010 1.031 -0.496", "O -0.221 -1.290 1.431", "Si 0.070 -2.756 0.728", "O 0.811 1.344 0.962", "Si 2.029 1.794 1.995", "O 0.063 0.068 -3.267", "P 0.647 0.373 -1.936", "O 0.823 1.941 -1.757", "O 2.095 -0.195 -1.726", "O -0.245 -0.119 -0.768", "O 0.102 -2.590 -3.943", "O -1.670 2.971 3.376", "O 2.471 -2.587 -2.614", "H -1.047 1.531 3.091", "H -3.351 -0.285 -1.085", "H -2.441 1.914 -1.540", "H -4.231 1.654 0.064", "H -0.029 -3.768 1.805", "H -0.932 -3.052 -0.322", "H 1.430 -2.789 0.145", "H 3.086 2.396 1.151", "H 2.558 0.608 2.705", "H 1.540 2.796 2.969", "H -0.018 -1.632 -3.735", "H 0.931 2.176 -0.811", "H -0.616 -3.041 -3.473", "H -1.079 -0.044 3.377", "H 2.467 -3.226 -1.883", "H 1.615 -2.734 -3.097", "H -2.134 3.293 2.586", "H -0.963 3.619 3.529", "H 2.255 -1.155 -2.047"], "saddle 6": ["O -0.221 -1.430 -1.265", "Si -0.182 0.248 -0.443", "O -1.588 -0.130 0.294", "Si -2.576 0.419 1.496", "O -0.142 0.971 -1.909", "Si -0.478 0.689 -3.503", "O -0.128 1.930 0.329", "Si -0.483 3.375 -0.466", "O 0.754 -1.869 2.074", "P 1.954 -1.003 1.417", "O 2.505 -0.067 2.455", "O 2.865 -1.979 0.746", "O 1.242 -0.110 0.312", "O 1.029 2.102 2.459", "O -1.001 -3.283 0.406", "O 2.165 -2.256 -1.852", "H -0.594 -2.169 -0.684", "H -3.146 1.739 1.139", "H -1.816 0.532 2.764", "H -3.665 -0.572 1.650", "H -1.838 0.121 -3.646", "H -0.403 1.999 -4.188", "H 0.520 -0.240 -4.081", "H -1.784 3.247 -1.152", "H -0.565 4.386 0.612", "H 0.590 3.739 -1.414", "H 0.241 -1.387 2.745", "H 0.399 2.006 1.339", "H 0.392 2.042 3.190", "H 0.685 -1.771 -1.580", "H 1.631 1.293 2.539", "H 2.518 -2.237 -0.923", "H -0.698 -4.170 0.159", "H -0.385 -2.983 1.108", "H 2.202 -3.184 -2.130"], "intermediate 4": ["O -0.202 -1.459 -1.266", "Si -0.207 0.187 -0.432", "O -1.598 -0.212 0.315", "Si -2.611 0.288 1.517", "O -0.192 0.957 -1.871", "Si -0.484 0.702 -3.480", "O -0.203 1.899 0.370", "Si -0.560 3.354 -0.422", "O 0.792 -1.915 2.049", "P 1.973 -1.018 1.396", "O 2.536 -0.105 2.444", "O 2.876 -1.968 0.678", "O 1.226 -0.104 0.328", "O 0.964 2.053 2.562", "O -0.926 -3.355 0.361", "O 2.146 -2.310 -1.891", "H -0.554 -2.224 -0.698", "H -3.222 1.592 1.168", "H -1.860 0.414 2.789", "H -3.665 -0.740 1.653", "H -1.821 0.094 -3.665", "H -0.435 2.029 -4.132", "H 0.558 -0.182 -4.051", "H -1.854 3.207 -1.113", "H -0.655 4.353 0.665", "H 0.521 3.721 -1.358", "H 0.282 -1.453 2.736", "H 0.278 1.963 1.323", "H 0.338 1.932 3.294", "H 0.711 -1.774 -1.606", "H 1.587 1.270 2.604", "H 2.650 -1.709 -2.462", "H -0.595 -4.228 0.096", "H -0.325 -3.056 1.077", "H 2.533 -2.204 -0.980"], "saddle 7": ["O -0.465 1.211 2.380", "Si -0.618 0.563 0.716", "O 0.198 1.811 0.047", "Si 0.897 3.239 0.506", "O -2.245 0.548 0.793", "Si -3.572 0.124 -0.098", "O -0.736 -0.088 -1.153", "Si -0.388 0.868 -2.509", "O 2.351 -0.957 -0.176", "P 1.510 -1.678 0.965", "O 1.119 -3.066 0.546", "O 2.262 -1.508 2.258", "O 0.161 -0.831 1.084", "O -0.589 -2.633 -1.479", "O 1.843 -1.834 -2.631", "O 1.381 0.413 3.717", "H -1.281 1.244 2.903", "H 1.467 3.839 -0.721", "H 1.972 2.988 1.493", "H -0.118 4.149 1.086", "H -4.754 0.386 0.752", "H -3.652 0.940 -1.331", "H -3.516 -1.313 -0.452", "H -0.786 0.036 -3.666", "H 1.046 1.199 -2.591", "H -1.221 2.082 -2.438", "H 2.163 -1.282 -1.109", "H -0.752 -1.106 -1.281", "H -0.057 -2.949 -0.697", "H 0.442 0.837 3.061", "H -1.403 -3.159 -1.508", "H 1.792 -0.356 3.178", "H 2.486 -2.501 -2.916", "H 1.003 -2.321 -2.510", "H 2.060 1.105 3.781"]}, "run_times": ["search by a learned potential (OrbMol-v2) plus a model of solvation (35 atoms): 1,094 s on 32 vCPUs (AMD EPYC).", "convergence of saddles, with the descents to their ends, by B3LYP-D4 in C-PCM water, in PySCF, 8 runs (35 atoms): 775 to 2,148 s each on 16 vCPUs (AMD EPYC).", "relaxation of the lowest candidates by B3LYP-D4 in C-PCM water, in PySCF, 8 runs (35 atoms): 83 to 1,171 s each on 16 vCPUs (AMD EPYC).", "vibrations by B3LYP-D4 in C-PCM water, in PySCF, 26 runs (35 atoms): 629 to 1,052 s each on 32 vCPUs (AMD EPYC, Intel Xeon).", "def2-TZVPD single points in PySCF, in four functionals in SMD water, and in ωB97M-V also in C-PCM and a vacuum, 14 runs (35 atoms): 1,163 to 1,805 s each on 8 vCPUs (AMD EPYC).", "search by a learned potential (OrbMol-v2) plus a model of solvation, 3 runs (17 to 20 atoms): 213 to 428 s each on 16 vCPUs (AMD EPYC, Intel Xeon).", "relaxation of the lowest candidates by B3LYP-D4 in C-PCM water, in PySCF, 2 runs (18 to 20 atoms): 309 to 395 s each on 8 vCPUs (AMD EPYC).", "vibrations by B3LYP-D4 in C-PCM water, in PySCF, 3 runs (17 to 20 atoms): 212 to 582 s each on 16 vCPUs (AMD EPYC).", "relaxation of the lowest candidates by B3LYP-D4 in C-PCM water, in PySCF, 3 runs (6 to 17 atoms): 17 to 276 s each on 4 vCPUs (AMD EPYC).", "search by a learned potential (OrbMol-v2) plus a model of solvation, 2 runs (6 to 8 atoms): 18 to 161 s each on 4 vCPUs (AMD EPYC).", "vibrations by B3LYP-D4 in C-PCM water, in PySCF, 2 runs (6 to 8 atoms): 21 to 79 s each on 4 vCPUs (AMD EPYC).", "def2-TZVPD single points in PySCF, in four functionals in SMD water, and in ωB97M-V also in C-PCM and a vacuum, 5 runs (6 to 20 atoms): 39 to 418 s each on 4 vCPUs (AMD EPYC)."]}